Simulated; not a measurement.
{"formula": "Zn", "space_group": "P6_3/mmc", "property": "the elastic constants, and the bulk, shear and Young's moduli, in HSE06+D3", "method": {"name": "small strains in HSE06, starting from the crystal as relaxed in HSE06+D3", "program": "dft", "run_in": "HSE06+D3", "as_run": ["The DFT code strained the relaxed crystal in HSE06+D3. Its stresses are corrected for a coarse k-mesh by runs of r²SCAN+rVV10. r²SCAN has next to no gap there, so that correction is rough."], "by_quantity": ["bulk modulus: HSE06+D3, Hill's mean"], "in_general": "The crystal is relaxed in HSE06, with D3 dispersion if its ground state is in HSE06+D3 or has layers, chains or molecules, and strained slightly along each independent direction, in its magnetic order. Each cell's atoms are relaxed on a coarse k-mesh, and r²SCAN's change of stress on a fine one corrects for that, except in magnetic, correlated or nearly gapless insulators. The moduli are Hill's means at 0 K. The DFT code relaxes the crystal and each strained cell's atoms, and gives the stresses. Our own scripts combine them and fit the constants."}, "caution": "Some of these results are doubtful; see the notes after them.", "structure": {"cell": {"a": 2.595, "c": 4.879}, "sites": [["Zn", "2c", "1/3", "2/3", 0.25]], "relaxed_in": "HSE06+D3", "starting_structure": "a measured one from the Crystallography Open Database"}, "values": {"bulk_modulus_in_HSE06+D3_in_GPa": 82, "shear_modulus_in_HSE06+D3_in_GPa": 56, "Young's_modulus_in_HSE06+D3_in_GPa": 137}, "notes_on_the_results": {"notes": ["The DFT code strained the relaxed crystal in HSE06+D3. Its stresses are corrected for a coarse k-mesh by runs of r²SCAN+rVV10. r²SCAN has next to no gap there, so that correction is rough.", "Elastic constants in GPa (atoms relaxed under strains of about 2%, x along a and y in the plane of a and b): C₁₁ = 228, C₁₂ = 46.8, C₁₃ = 52.7, C₃₃ = 77.6, C₄₄ = 46.9.", "A polycrystal, by Hill's mean: bulk modulus 82.5 GPa, shear modulus 56.0 GPa, Young's modulus 137 GPa, Poisson's ratio 0.22.", "With 2,601 k-points on the coarse mesh in place of 1,800, the bulk and shear moduli are 78.7 and 50.2 GPa, and single strains' stiffnesses move by up to 32%.", "Held at the hybrid's lattice and not its own, and with its atoms relaxed, r²SCAN+rVV10 gives a bulk modulus of 81.4 GPa and a shear modulus of 46.9 GPa."], "on_the_method": {"caveats": ["With 2,601 k-points on the coarse mesh in place of 1,800, the bulk and shear moduli are 78.7 and 50.2 GPa, and single strains' stiffnesses move by up to 32%."]}}, "run_times": {"this_calculation": ["r²SCAN+rVV10 relaxation in a fixed cell for the elastic constants, 5 runs (2 atoms, 16,337 k-points): from 4 s (1 step) to 31 s (2 steps) on 16 vCPUs, summing to 70 s.", "HSE06+D3 relaxation in a fixed cell for the elastic constants, 4 runs (2 atoms, 1,800 k-points): from 27 s (1 step) to 2.5 min (2 steps) on 16 vCPUs (AMD EPYC), summing to 4.7 min.", "r²SCAN+rVV10 single point for the elastic constants, 10 runs (2 atoms): from 2 s (2,601 k-points) to 12 s (16,337 k-points) on 4 vCPUs, summing to 65 s.", "r²SCAN+rVV10 single point for the elastic constants, 2 runs (2 atoms, 16,337 k-points): 9 to 34 s each on 16 vCPUs (AMD EPYC).", "HSE06+D3 single point for the elastic constants, 4 runs (2 atoms, 2,601 k-points): 37 s to 8.2 min each on 16 vCPUs, summing to 12 min.", "Together these used 5.1 vCPU-hours."]}}